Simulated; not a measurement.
{"formula": "Ta3Fe7NiPt", "space_group": "P3m1", "property": "magnetic moments under pressure", "method": {"name": "r²SCAN, from cells of slightly less and more volume with the shape and atoms relaxed, at 0 K", "program": "dft", "known_error": "In our tests of r²SCAN on three strongly magnetic metals, the net moment's fall with pressure was within 12% of the measured one in two of them, but three times too small in YFe₂, and in 29 crystals whose d ln m/d ln V was 1 or more, another meta-GGA found no magnetic order in half, and typically differed by a factor of two in the rest."}, "notes": ["The values leave out spin–orbit coupling.", "The remaining notes are on the crystal's structure and ground state.", "r²SCAN puts the magnetic metals Cr, Fe and Co too low in energy beside many of their compounds, so one that has been made can seem unstable, most of all where that element is among its competing phases.", "r²SCAN can give a metal moments that are too large, or that the real one lacks, and can choose the wrong order."], "structure": {"cell": {"a": 4.796, "c": 7.886}, "sites": [["Ta", "1a", 0, 0, 0], ["Ta", "1a", 0, 0, 0.3818], ["Ta", "1b", "1/3", "2/3", 0.5134], ["Fe", "1c", "2/3", "1/3", 0.9451], ["Fe", "3d", 0.4975, 0.5025, 0.1939], ["Fe", "3d", 0.8358, 0.1642, 0.6939], ["Ni", "1c", "2/3", "1/3", 0.4431], ["Pt", "1b", "1/3", "2/3", 0.8826]], "relaxed_in": "r²SCAN", "starting_structure": "a calculated one, made by putting other elements into a structure from the Materials Project or the Crystallography Open Database and relaxing it with the learned potential PET-OMat"}, "values": {"log_moment_slope_with_log_volume": 1.57, "hydrostatic_bulk_modulus_GPa": 183}, "ground_state": {"method": "r²SCAN", "program": "dft", "energy_above_hull_meV_per_atom": 55, "magnetic_order": "antiferromagnetic"}, "notes_on_the_results": {"notes": ["With 2% less and more volume (steps of 0.02 in ln V), and the shape and atoms relaxed, in the same magnetic order, the pressure changes by +3.83 and −3.50 GPa, which is a bulk modulus of 183 GPa. Each 1% of volume changes a by 0.34% and c by 0.31%.", "The integral of the spin density's size, which is 1.71 μB per atom, changes by −3.19% when squeezed and by +3.08% when stretched, so d ln m/d ln V is 1.57."]}, "run_times": {"this_property": ["r²SCAN relaxation in a fixed cell, 5 runs (24 atoms, 432 k-points, spin-polarised): from 3.0 min (4 steps) to 5.6 min (3 steps) on 16 vCPUs (Intel Xeon), summing to 21 min."]}}